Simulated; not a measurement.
{"property": "binding energies and charge levels of a defect pair", "host": "β-Ga₂O₃", "formula": "Ga2O3", "space_group": "C2/m", "defect": "S on a site of O next to Si on a site of Ga", "symbol": "S_O–Si_Ga", "method": "The defects' values and the gaps are calculated by DFT, and not measured. The main ones are the hybrid HSE06's, with PBE0's and r²SCAN's beside them where those were obtained. The program is the DFT code, a plane-wave PAW code, at 420 eV, with one mean-value k-point in each supercell. In every functional the cell is held at r²SCAN's lattice, and the host's sites and the distances between them are r²SCAN's. At each charge r²SCAN relaxed many starts in the small cell (sites, bonds made or broken, spins and random moves), and the best of those in the main cell. HSE06 then relaxed the best few at the charges that might be stable, with further starts where a carrier might settle on one atom. PBE0, whose gap is wider, relaxed HSE06's lowest states again. Charged cells have Kumagai and Oba's correction (Phys. Rev. B 89, 195205), by our own code, with the static permittivity. Band edges are the perfect crystal's in the same functional, a hybrid's from a coarse mesh plus r²SCAN's change to a fine one, and they aren't shifted to the measured gap. As a check of the size, r²SCAN's lowest structures were relaxed again in the large cell. There is no spin–orbit coupling, dispersion term or vibrational energy. Each run's spin is collinear and fixed. Open shells with no net spin were tried only on dangling bonds in a covalent crystal, or where some moments had turned over by themselves. Holes on separate anions were mostly tried only with parallel spins, so their net spin is undecided.", "known_error": "Against 60 measured levels of pairs, most of them in Si and none a deep one in an oxide, this method's HSE06 missed by 0.09 eV on average and by at most 0.42, so close levels or spins may be in the wrong order, and 14 of the 60 came out metastable or at or beyond a band's edge. Against 18 measured binding energies HSE06 missed by 0.21 eV on average and by at most 0.74, nearly always binding too strongly. Other functionals' values weren't checked against measurements. Levels in wide-gap oxides and nitrides are probably less sure, since they move with the share of exact exchange. The large cell moved about 95% of r²SCAN's levels and bindings by 0.09 eV or less, though it tends to move a layered host's further. Searching 61 defects again, with three times the random moves, found a lower state in HSE06 for 5 of them, by 0.2 to 0.5 eV, and at 7 of 183 stable charges.", "definitions": "The two parts are nearest neighbours of their kinds of site, except where an atom has left its site and joins them, and an interstitial lies beside its partner or on an atom beside it. A binding energy is the separate parts' energy less the pair's, so it's positive where they attract. At a fixed charge the parts share it in the cheapest way that their counted states allow, which may leave a hole (h⁺) or an electron (e⁻) to the crystal. At a given Fermi level each has its own stable charge, and electrons come and go at that level. A neutral defect is the lowest of its neutral state and its charged ones with their carriers given to the crystal, at the band's edge or self-trapped. Each charge has the lowest sites, shape and spin that were found for it, so a level may join states on unlike sites. Levels are thermodynamic. Stable charges, structures and unlabelled values are HSE06's. A level at or just beyond an edge is of a localised state, and may lie inside the real gap, above all where HSE06's is too narrow. Another functional's values are for the same charges, from its own valence band, and may lie outside its own gap. They're left out where no such state was obtained in it, or its lowest isn't counted. A state isn't counted if a carrier has over 30% of its weight spread on the far half of the atoms, so shallow, hydrogen-like levels are missing, and such a donor or acceptor shows as charged across the gap. Nor is one in which the host breaks down at an extreme charge, by joining its anions with more holes than the parts bring or by further atoms leaving their sites, though most that have a milder charge's shape do count, as do most pairs with v_O at +2. Such states weren't searched in full. A state's energy is its cell's less the perfect cell's, with its electrons exchanged at the valence band's top and no reservoir for its atoms. Its nearest atoms are in Å from its middle. An atom's moment is the spin in its share of the cell, which can be a neighbour's dangling bond's. A small v is a vacancy.", "notes_with_values_in_HSE06_unless_they_name_another_method": ["Some of these results are doubtful; see the notes after them."], "band_gap_eV": {"HSE06": 4.18, "PBE0": 4.9, "r2SCAN": 3.03}, "binding_energies": {"at_fixed_charge": [{"reaction": "S_O(+4) + Si_Ga(+1) + 2 h⁺ → S_O–Si_Ga(+7)", "doubt": "Undecided, since in HSE06 it would move by -1.8 eV with the rearranged states that aren't counted.", "binding_eV": {"HSE06": -1.2}}, {"reaction": "S_O(+4) + Si_Ga(+1) → S_O–Si_Ga(+5)", "doubt": "Undecided, since in HSE06 it would move by +0.6 eV with the rearranged states that aren't counted.", "binding_eV": {"HSE06": -1.62, "PBE0": -1.62}}, {"reaction": "S_O(+2) + Si_Ga(+1) → S_O–Si_Ga(+3)", "binding_eV": {"HSE06": -1.22, "PBE0": -1.23, "r2SCAN": -1.23, "r2SCAN_in_the_large_cell": -1.21}}, {"reaction": "S_O(0) + Si_Ga(+1) → S_O–Si_Ga(+1)", "binding_eV": {"HSE06": -0.49, "PBE0": -0.49, "r2SCAN": -0.48, "r2SCAN_in_the_large_cell": -0.49}}], "by_fermi_level_in_HSE06": [{"fermi_level": "the host's own trapped hole's", "reaction": "S_O(+4) + Si_Ga(+1) → S_O–Si_Ga(+7) + 2 e⁻", "doubt": "Undecided, since in HSE06 it would move by -1.8 eV with the rearranged states that aren't counted.", "binding_eV": {"HSE06": -1.2}}, {"fermi_level": "mid-gap", "reaction": "S_O(0) + Si_Ga(+1) → S_O–Si_Ga(+1)", "binding_eV": {"HSE06": -0.49}}, {"fermi_level": "the conduction band's bottom", "reaction": "S_O(0) + Si_Ga(+1) → S_O–Si_Ga(+1)", "binding_eV": {"HSE06": -0.49}}], "between_neutral_defects_in_HSE06": {"binding_eV": {"HSE06": -0.49}, "with_their_carriers_in_the_crystal": ["S_O–Si_Ga(+1)", "Si_Ga(+1)"]}, "further_apart_in_r2SCAN": {"charge": 1, "about": "Some pairings beyond nearest neighbours, on the nearest pair's kinds of site, each relaxed once at its spin, with no search. A negative energy means that it's bound more strongly.", "pairings": [{"sites_apart_Å": 3.3, "energy_above_the_nearest_pair_eV": {"r2SCAN": -0.4}}, {"sites_apart_Å": 3.3, "energy_above_the_nearest_pair_eV": {"r2SCAN": -0.35}}, {"sites_apart_Å": 3.55, "energy_above_the_nearest_pair_eV": {"r2SCAN": -0.41}}, {"sites_apart_Å": 4.29, "energy_above_the_nearest_pair_eV": {"r2SCAN": -0.56}}, {"sites_apart_Å": 4.49, "energy_above_the_nearest_pair_eV": {"r2SCAN": -0.47}}]}}, "stable_charges_in_HSE06": [7, 5, 3, 1], "charge_transition_levels": [{"transition": "(+7/+5)", "above_valence_band_eV": {"HSE06": 0.45, "PBE0": 0.84}, "below_conduction_band_in_HSE06_eV": 3.73}, {"transition": "(+5/+3)", "above_valence_band_eV": {"HSE06": 0.98, "PBE0": 1.37}, "below_conduction_band_in_HSE06_eV": 3.2}, {"transition": "(+3/+1)", "above_valence_band_eV": {"HSE06": 1.18, "PBE0": 1.57, "r2SCAN": 0.27, "r2SCAN_in_the_large_cell": 0.28}, "below_conduction_band_in_HSE06_eV": 3.0}], "levels_of_metastable_charges_between": [{"transition": "(+7/+6)", "above_valence_band_eV": {"HSE06": 0.93, "r2SCAN": -0.14}, "below_conduction_band_in_HSE06_eV": 3.25}, {"transition": "(+5/+4)", "above_valence_band_eV": {"HSE06": 1.61}, "below_conduction_band_in_HSE06_eV": 2.58}, {"transition": "(+4/+3)", "above_valence_band_eV": {"HSE06": 0.36, "r2SCAN": -0.56}, "below_conduction_band_in_HSE06_eV": 3.82}, {"transition": "(+3/+2)", "above_valence_band_eV": {"HSE06": 1.72, "r2SCAN": 0.58}, "below_conduction_band_in_HSE06_eV": 2.47}, {"transition": "(+2/+1)", "above_valence_band_eV": {"HSE06": 0.65, "r2SCAN": -0.05}, "below_conduction_band_in_HSE06_eV": 3.53}], "parts_alone": {"S_O": {"stable_charges_in_HSE06": [4, 2, 0], "charge_transition_levels": [{"transition": "(+4/+2)", "above_valence_band_eV": {"HSE06": 1.18, "PBE0": 1.57, "r2SCAN": 0.25, "r2SCAN_in_the_large_cell": 0.26}, "below_conduction_band_in_HSE06_eV": 3.0}, {"transition": "(+2/0)", "above_valence_band_eV": {"HSE06": 1.55, "PBE0": 1.94, "r2SCAN": 0.64, "r2SCAN_in_the_large_cell": 0.64}, "below_conduction_band_in_HSE06_eV": 2.63}], "levels_of_metastable_charges_between": [{"transition": "(+4/+3)", "above_valence_band_eV": {"HSE06": 1.83, "r2SCAN": 0.7}, "below_conduction_band_in_HSE06_eV": 2.35}, {"transition": "(+3/+2)", "above_valence_band_eV": {"HSE06": 0.53, "r2SCAN": -0.2}, "below_conduction_band_in_HSE06_eV": 3.65}, {"transition": "(+2/+1)", "above_valence_band_eV": {"HSE06": 2.06, "PBE0": 2.45, "r2SCAN": 0.9, "r2SCAN_in_the_large_cell": 0.9}, "below_conduction_band_in_HSE06_eV": 2.13}, {"transition": "(+1/0)", "above_valence_band_eV": {"HSE06": 1.05, "PBE0": 1.43, "r2SCAN": 0.38, "r2SCAN_in_the_large_cell": 0.38}, "below_conduction_band_in_HSE06_eV": 3.14}]}, "Si_Ga": {"stable_charges_in_HSE06": [1], "charge_transition_levels": []}}, "states": [{"method": "HSE06", "charge": 7, "stable_for_fermi_levels_eV": [0.0, 0.45], "net_spin_μB": 0, "structure": "One Si lies between the sites, with 4 O at 1.61 to 1.66 Å and 1 Ga at 2.51 Å. One S lies between the sites, with 3 O at 1.52 to 1.59 Å and 1 Ga at 2.64 Å. A 4-fold site of Ga is empty, 1.78 Å from the Si and 1.48 Å from the S. A 3-fold site of O is empty, 3.16 Å from the Si and 1.62 Å from the S. The two empty sites are 1.84 Å apart. Those two atoms are 3.25 Å apart. Of the host's other atoms, these have drawn together: Ga–O from 3.29 to 2.15 Å. Of the host's other atoms, these have drawn apart: Ga–O from 1.94 to 2.57 Å and Ga–O from 2.01 to 2.81 Å.", "energy_eV": {"HSE06": 2802.353}, "of_which_Kumagai_Oba_correction_eV": 6.723, "nearest_atoms": ["Si -1.86 0.32 -0.61", "S 1.21 0.42 0.45", "O 1.09 1.92 0.19", "O 2.08 0.43 1.74", "O 2.47 0.10 -0.48", "O -0.66 0.35 -1.69", "O -1.69 0.35 1.02", "O -2.85 -1.00 -0.79", "O -2.88 1.63 -0.77", "Ga 3.18 -1.48 0.48", "Ga -3.77 0.43 1.02", "O 0.20 -1.14 2.79", "Ga 3.01 2.35 0.64", "Ga -0.81 -3.19 -0.27"]}, {"method": "HSE06", "charge": 6, "stable_for_fermi_levels_eV": null, "net_spin_μB": 1, "structure": "One Si lies between the sites, with 4 O at 1.61 to 1.65 Å and 1 Ga at 2.56 Å. One S lies between the sites, with 2 O at 1.53 to 1.57 Å. A 4-fold site of Ga is empty, 1.89 Å from the Si and 1.25 Å from the S. A 3-fold site of O is empty, 3.28 Å from the Si and 1.65 Å from the S. The two empty sites are 1.84 Å apart. Those two atoms are 3.08 Å apart. Of the host's other atoms, these have drawn together: Ga–O from 3.29 to 2.16 Å. Of the host's other atoms, these have drawn apart: Ga–O from 1.94 to 2.55 Å and Ga–O from 2.01 to 2.91 Å. Its largest moments, in μB, are 0.61 on S, 0.13 on O and 0.10 on O.", "energy_eV": {"HSE06": 2803.287}, "of_which_Kumagai_Oba_correction_eV": 4.957}, {"method": "HSE06", "charge": 5, "stable_for_fermi_levels_eV": [0.45, 0.98], "net_spin_μB": 0, "structure": "One S lies between the sites, with 2 O at 1.58 to 1.62 Å and 1 Ga at 2.41 Å. One Si lies on a 4-fold site of Ga, with 4 O at 1.60 to 1.73 Å. A 3-fold site of O is empty, 1.16 Å from the S and 3.31 Å from the Si. Those two atoms are 2.70 Å apart. Of the host's other atoms, these have drawn apart: Ga–O from 1.94 to 2.73 Å, O–Ga from 1.94 to 2.81 Å and O–Ga from 1.94 to 2.81 Å.", "energy_eV": {"HSE06": 2803.255}, "of_which_Kumagai_Oba_correction_eV": 3.649, "nearest_atoms": ["S 0.26 -0.48 0.63", "Si -1.55 0.99 -0.72", "O -0.74 -1.64 1.01", "O -2.40 2.35 -0.65", "O -0.74 0.78 0.79", "O -2.46 -0.35 -0.82", "O -0.32 1.00 -1.79", "Ga 1.73 -2.20 -1.33", "Ga 1.78 1.17 -1.34", "Ga 1.85 -0.49 2.45", "O 1.80 -0.49 -2.41"], "next_state_found": {"method": "HSE06", "higher_by_eV": {"HSE06": 0.36}, "net_spin_μB": 0, "structure": "One S lies between the sites, with 2 O at 1.57 Å and 1 Si at 2.22 Å. One Si lies 0.44 Å from a 4-fold site of Ga, with 3 O at 1.60 to 1.63 Å and 1 S at 2.22 Å. A 3-fold site of O is empty, 1.18 Å from the S and 2.25 Å from the Si. Those two atoms are 2.22 Å apart. Of the host's other atoms, these have drawn apart: Ga–O from 1.94 to 2.77 Å and O–Ga from 1.94 to 2.75 Å."}}, {"method": "HSE06", "charge": 4, "stable_for_fermi_levels_eV": null, "net_spin_μB": 1, "structure": "One S lies between the sites, with 2 O at 1.80 to 1.82 Å and 1 Ga at 2.24 Å. One Si lies between the sites, with 4 O at 1.61 to 1.73 Å. A 4-fold site of Ga is empty, 2.27 Å from the S and 1.09 Å from the Si. A 4-fold site of O is empty, 1.81 Å from the S and 2.93 Å from the Si. The two empty sites are 1.87 Å apart. Those two atoms are 3.24 Å apart. Of the host's other atoms, these have drawn together: Ga–Ga from 3.45 to 2.86 Å and Ga–Ga from 3.45 to 2.85 Å. Of the host's other atoms, these have drawn apart: Ga–O from 1.94 to 2.81 Å and Ga–O from 1.94 to 2.81 Å. Its largest moments, in μB, are 0.48 on S, 0.21 on O and 0.20 on O.", "energy_eV": {"HSE06": 2804.86}, "of_which_Kumagai_Oba_correction_eV": 2.29}, {"method": "HSE06", "charge": 3, "stable_for_fermi_levels_eV": [0.98, 1.18], "net_spin_μB": 0, "structure": "One S lies 0.70 Å from a 3-fold site of O, with 1 O at 1.66 Å, 1 Si at 2.13 Å and 1 Ga at 2.41 Å. One Si lies 0.39 Å from a 4-fold site of Ga, with 3 O at 1.61 to 1.62 Å and 1 S at 2.13 Å. Those two atoms are 2.13 Å apart. Of the host's other atoms, these have drawn apart: Ga–O from 1.94 to 2.92 Å.", "energy_eV": {"HSE06": 2805.22}, "of_which_Kumagai_Oba_correction_eV": 1.414, "nearest_atoms": ["S 0.55 -0.09 0.91", "Si -0.55 0.09 -0.91", "O -1.37 1.47 -0.80", "O -1.42 -1.28 -0.91", "O 0.74 0.13 -1.90", "O 1.92 -0.88 0.42", "Ga -0.44 -1.53 2.57"], "next_state_found": {"method": "HSE06", "higher_by_eV": {"HSE06": 0.43}, "net_spin_μB": 0, "structure": "One S lies 0.61 Å from a 3-fold site of O, with 1 O at 1.66 Å, 2 Ga at 2.27 to 2.62 Å and 1 Si at 2.32 Å. One Si lies on a 6-fold site of Ga, with 5 O at 1.73 to 1.88 Å and 1 S at 2.32 Å. Those two atoms are 2.32 Å apart. Of the host's other atoms, these have drawn apart: O–Ga from 1.94 to 2.98 Å."}}, {"method": "HSE06", "charge": 2, "stable_for_fermi_levels_eV": null, "net_spin_μB": 1, "structure": "One S lies 0.54 Å from a 3-fold site of O, with 1 Si at 2.10 Å, 3 Ga at 2.36 to 2.96 Å and 8 O at 2.46 to 2.98 Å. One Si lies 0.35 Å from a 4-fold site of Ga, with 3 O at 1.62 to 1.63 Å and 1 S at 2.10 Å. Those two atoms are 2.10 Å apart. Its largest moments, in μB, are 0.50 on S and 0.33 on O.", "energy_eV": {"HSE06": 2806.936}, "of_which_Kumagai_Oba_correction_eV": 0.667}, {"method": "HSE06", "charge": 1, "stable_for_fermi_levels_eV": [1.18, 4.18], "net_spin_μB": 0, "structure": "One S lies 0.41 Å from a 3-fold site of O, with 1 Si at 2.08 Å, 2 Ga at 2.31 Å and 8 O at 2.84 to 2.98 Å. One Si lies on a 4-fold site of Ga, with 3 O at 1.63 to 1.64 Å and 1 S at 2.08 Å. Those two atoms are 2.08 Å apart.", "energy_eV": {"HSE06": 2807.585}, "of_which_Kumagai_Oba_correction_eV": 0.189, "nearest_atoms": ["S 0.45 0.00 0.94", "Si -0.45 0.00 -0.94", "O -1.31 -1.38 -1.02", "O -1.32 1.38 -1.02", "O 0.80 0.00 -1.99", "Ga -0.34 1.63 2.37", "Ga -0.34 -1.63 2.38"]}], "search": {"charges_tried": [-1, 0, 1, 2, 3, 4, 5, 6, 7, 8], "r2SCAN_relaxations_in_the_small_cell": 586, "r2SCAN_relaxations_in_the_main_cell": 63, "HSE06_relaxations": 25}, "host_crystal": {"lattice": "relaxed in r²SCAN", "primitive_cell_Å": ["0.0000 3.0389 0.0000", "-1.3883 0.0000 5.6397", "6.1273 -1.5195 0.0024"], "atoms_Å": ["Ga 0.7000 0.0000 1.6630", "Ga 4.0390 1.5195 3.9792", "Ga 3.9246 0.0000 1.0480", "Ga 0.8144 1.5195 4.5941", "O 1.1667 0.0000 3.4363", "O 3.5723 1.5195 2.2059", "O 2.0360 0.0000 0.3591", "O 2.7030 1.5195 5.2830", "O 5.0319 0.0000 4.2674", "O -0.2929 1.5195 1.3748"], "static_permittivity_in_r2SCAN_xx_yy_zz": [10.2, 10.4, 12.2], "supercells": {"small": {"atoms": 80, "nearest_image_Å": 9.5}, "main": {"atoms": 170, "nearest_image_Å": 12.6, "matrix": [[-2, -2, -1], [-4, 1, 0], [1, -1, -2]], "k_point": [0.23, -0.188, -0.083]}, "large": {"atoms": 340, "nearest_image_Å": 16.3}}}, "notes_on_the_results": {"notes_with_values_in_HSE06_unless_they_name_another_method": ["S_O–Si_Ga(+7) has a charge correction of 6.7 eV, so its energy is less sure.", "S_O–Si_Ga(+7) fits a point charge poorly, so its correction may be off by 0.5 eV, by a rough estimate.", "S_O–Si_Ga(+5) has rearranged so that its parts' sites are 3.29 Å apart, against 1.83 Å for the nearest such sites, so its binding and levels aren't those of a plain pair on nearest sites. One on neighbouring sites was 0.36 eV higher.", "S_O–Si_Ga(+5) has a charge correction of 3.6 eV, so its energy is less sure.", "S_O–Si_Ga(+5) fits a point charge poorly, so its correction may be off by 0.2 eV, by a rough estimate.", "S_O–Si_Ga(+5) has a state in which atoms of the host have joined or left their sites, which isn't counted, whether the host or a guest holds the further holes. It would lie under the less positive charges for a Fermi level below 1.29 eV. The state that is given lies 0.82 eV above it.", "S_O–Si_Ga(+6) has a state in which atoms of the host have joined or left their sites, which isn't counted, whether the host or a guest holds the further holes. It would lie under the less positive charges for a Fermi level below 1.06 eV.", "S_O–Si_Ga(+7) has a state in which atoms of the host have joined or left their sites, which isn't counted, whether the host or a guest holds the further holes. It would lie under the less positive charges for a Fermi level below 0.72 eV. The state that is given lies 0.53 eV above it.", "S_O(+4) has a charge correction of 2.5 eV, so its energy is less sure.", "S_O(+4) has a state in which atoms of the host have joined or left their sites, which isn't counted, whether the host or a guest holds the further holes. It would lie under the less positive charges for a Fermi level below 1.31 eV. The state that is given lies 0.26 eV above it.", "S_O(+5) has a state in which atoms of the host have joined or left their sites, which isn't counted, whether the host or a guest holds the further holes. It would lie under the less positive charges for a Fermi level below 1.03 eV.", "S_O(+6) has a state in which atoms of the host have joined or left their sites, which isn't counted, whether the host or a guest holds the further holes. It would lie under the less positive charges for a Fermi level below 1.29 eV.", "In HSE06 the host traps a hole by itself, 0.24 eV from the band's edge, so a further one that a defect holds no more than 0.05 eV deeper isn't counted."]}, "run_times": ["search of many r²SCAN relaxations, four at a time, in the small cell, 13 runs (80 atoms): 757 to 1,944 s each on 16 vCPUs (AMD EPYC, Intel Xeon).", "r²SCAN relaxation, in the main cell, 69 runs: 52 to 452 s each on 8 vCPUs (AMD EPYC, Intel Xeon).", "HSE06 band edges, in the primitive cell (10 atoms): 16 s on 32 vCPUs (AMD EPYC).", "r²SCAN band edges, in the primitive cell, 2 runs (10 atoms): 4 to 44 s each on 32 vCPUs (AMD EPYC).", "HSE06 relaxation, in the main cell, 26 runs: 7 to 27 s each on one H100.", "r²SCAN relaxation, in the large cell: 58 s on 32 vCPUs (AMD EPYC).", "r²SCAN relaxation, in the large cell, 4 runs: 6 to 8 s each on one H100.", "PBE0 relaxation, in the main cell, 5 runs: 6 to 7 s each on one H100.", "PBE0 band edges, in the primitive cell (10 atoms): 13 s on 32 vCPUs (AMD EPYC)."]}